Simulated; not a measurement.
{"formula": "ScIr", "space_group": "Pm-3m", "property": "relaxed structure and ground state", "method": {"name": "PBE", "program": "VASP 6.6.1", "in_general": "The crystal is relaxed with density functional theory in VASP, a plane-wave PAW code, using PBE, a GGA functional, with spin. DFT starts from a learned potential's guess (PET-MAD or PET-OMat) where that lies near the starting structure, and from the starting structure too where the guess goes far. A few collinear magnetic orders are tried wherever a moment survives, and the relaxation keeps the starting symmetry unless such an order lowers it. All this is at 0 K, for perfectly ordered crystals, without zero-point energy, spin–orbit coupling, a Hubbard U or long-range dispersion forces. VASP gives the energies, forces and stresses, and our own optimiser moves the atoms and the cell, with the stress corrected for the finite cutoff."}, "structure": {"cell": {"a": 3.228}, "sites": [["Sc", "1a", 0, 0, 0], ["Ir", "1b", 0.5, 0.5, 0.5]], "relaxed_in": "PBE", "starting_structure": "a measured one from the Crystallography Open Database", "before_relaxation": {"space_group": "Pm-3m", "cell": {"a": 3.206}, "sites": [["Sc", "1a", 0, 0, 0], ["Ir", "1b", 0.5, 0.5, 0.5]]}}, "values": {"volume_Å3_per_atom": 16.82, "density_g_per_cm3": 11.7, "formation_energy_eV_per_atom": -1.027, "band_gap_eV": 0.0, "magnetic_order": "none"}, "measured": ["Measured at an unlisted temperature: a = 3.206 Å (Transactions of the Metallurgical Society of AIME 224, 1082, 1962; COD 1537629). The relaxed volume is 2.1% larger."], "notes_on_the_results": {"notes": ["Relaxed ScIr: space group Pm-3m, 2 atoms in the primitive cell, 16.82 Å³ per atom, 11.70 g/cm³", "Neighbours: Sc has 8 Ir at 2.80 Å and 6 Sc at 3.23 Å. Ir has 8 Sc at 2.80 Å and 6 Ir at 3.23 Å.", "Formation energy: −1.027 eV per atom, from hcp Sc (space group P6_3/mmc) and fcc Ir (space group Fm-3m).", "Magnetism: no moments. No lower state came from starting with parallel spins.", "Band gap (PBE): none, as the valence and conduction bands overlap, by at least 0.58 eV. The density of states at the Fermi level, averaged over about 0.1 eV, is 0.23 per eV per atom."]}, "run_times": {"this_calculation": ["VASP, PBE single point, 3 runs (2 atoms, light settings): from 8 s (1,372 k-points) to 15 s (1,372 k-points, spin-polarised) on 16 vCPUs, summing to 38 s.", "The learned potential PET-OMat, finite-difference Hessian to precondition DFT's relaxation, 2 runs (2 atoms): 4 s each on 4 vCPUs (AMD EPYC).", "VASP, PBE relaxation, 2 runs (2 atoms, 2 steps): 16 s (1,372 k-points) and 21 s (3,456 k-points) on 16 vCPUs (AMD EPYC).", "VASP, PBE single point with band energies (2 atoms, 1,372 k-points, bands at 521 k-points): 29 s on 16 vCPUs (AMD EPYC).", "Together these used 28 vCPU-minutes."]}}